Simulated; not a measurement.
{"series": "Loss of NMe2 from Si(NMe2)ₙF₄₋ₙ as a radical, in the gas", "what_changes": "the number of NMe2 ligands, n", "about": "These values are gathered from the members' own records, and the series may have further members that aren't given here. A pair of members is compared in the methods that have both. The methods disagree on it if two put it in opposite orders, each by more than any stated margin, and it's otherwise too close to tell if one is within that margin. Signs are counted likewise. A percentage is null where the mean size is within the margin. Agreement between methods doesn't show that they're right.", "quantities": [{"quantity": "the reaction's enthalpy at 298 K, in kJ/mol", "methods_and_checks": ["Single points, in Gaussian bases, on PBE0-D3(BJ) structures, with shared vibrational and spin–orbit terms. CCSD(T) is in a triple-zeta basis, with MP2's correction to quadruple zeta. A member may never have been made. The check that follows covers only the members that are marked as within it. On 36 measured main-group bond enthalpies (nearly all to H, halogens or alkyls, and none of them to Ga or In), ωB97M-V is off by a mean of 10 kJ/mol (3.1%), and passes the marks that were set beforehand."], "members": [{"member": "SiF3(NMe2)", "ωB97M-V": 446.7, "PBE0-D3(BJ)": 420.3, "r²SCAN-D4": 406.6, "ωB97M(2)": 445.6, "CCSD(T)": 447.0}, {"member": "SiF(NMe2)3", "ωB97M-V": 430.6, "PBE0-D3(BJ)": 400.1, "r²SCAN-D4": 384.6, "ωB97M(2)": 428.7, "CCSD(T)": 426.7}, {"member": "Si(NMe2)4", "ωB97M-V": 422.7, "PBE0-D3(BJ)": 390.5, "r²SCAN-D4": 373.0, "ωB97M(2)": 420.9, "CCSD(T)": 417.8}], "agreement": {"margin": 4.0, "all methods": {"on_each_member's_sign": {"agree": 3, "disagree": 0}, "on_each_pair's_order": {"agree": 3, "disagree": 0}}, "PBE0-D3(BJ) against ωB97M-V": {"on_each_member's_sign": {"agree": 3, "disagree": 0}, "on_each_pair's_order": {"agree": 3, "disagree": 0}, "mean_difference": -29.7, "mean_absolute_difference_as_percent_of_the_mean_size": 6.9, "mean_absolute_difference_in_changes_between_members_as_percent_of_their_mean_size": 24.2}, "r²SCAN-D4 against ωB97M-V": {"on_each_member's_sign": {"agree": 3, "disagree": 0}, "on_each_pair's_order": {"agree": 3, "disagree": 0}, "mean_difference": -45.3, "mean_absolute_difference_as_percent_of_the_mean_size": 10.4, "mean_absolute_difference_in_changes_between_members_as_percent_of_their_mean_size": 40.0}, "ωB97M(2) against ωB97M-V": {"on_each_member's_sign": {"agree": 3, "disagree": 0}, "on_each_pair's_order": {"agree": 3, "disagree": 0}, "mean_difference": -1.6, "mean_absolute_difference_as_percent_of_the_mean_size": 0.4, "mean_absolute_difference_in_changes_between_members_as_percent_of_their_mean_size": 3.3}, "CCSD(T) against ωB97M-V": {"on_each_member's_sign": {"agree": 3, "disagree": 0}, "on_each_pair's_order": {"agree": 3, "disagree": 0}, "mean_difference": -2.83, "mean_absolute_difference_as_percent_of_the_mean_size": 0.7, "mean_absolute_difference_in_changes_between_members_as_percent_of_their_mean_size": 21.7}}}, {"quantity": "the length of the bond that breaks, in Å", "methods_and_checks": ["Relaxed in PBE0-D3(BJ), in the DFT code. On 33 measured gas-phase bond lengths, PBE0-D3(BJ) is off by a mean of 0.009 Å (0.5%), and passes the marks that were set beforehand."], "members": [{"member": "SiF3(NMe2)", "PBE0-D3(BJ)": 1.671}, {"member": "SiF(NMe2)3", "PBE0-D3(BJ)": 1.701}, {"member": "Si(NMe2)4", "PBE0-D3(BJ)": 1.72}]}]}